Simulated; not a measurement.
{"formula": "Lu5Re2C7", "space_group": "Cmmm", "property": "plasma frequency and Fermi velocity", "method": {"name": "r²SCAN", "program": "The DFT code and BoltzTraP2 26.3.1", "known_error": "In our tests on 28 metals, its plasma frequencies missed the measured ones by 13% in the median and were mostly too high, most of all in the magnets Fe and FeSn, at 1.7 and 2.6 times the measured."}, "notes": ["BoltzTraP2 interpolated the bands from 1302 irreducible k-points. The sums over the Fermi surface are at 300 K, without spin–orbit coupling. The plasma frequency is Drude's, unscreened. All electrons are taken to have one mean free path λ, which isn't calculated. Correlations that make electrons heavier are left out."], "values": {"plasma_frequency_eV": 2.9, "rms_fermi_velocity_1e5_m_per_s": 4.78, "resistivity_times_mean_free_path_1e-16_ohm_m2": 29.6, "lowest_plasma_frequency_eV": 1.21, "highest_plasma_frequency_eV": 3.73, "resistivity_times_mean_free_path_along_best_axis_1e-16_ohm_m2": 18.6, "resistivity_times_mean_free_path_along_worst_axis_1e-16_ohm_m2": 126}, "structure": {"cell": {"a": 7.892, "b": 14.16, "c": 3.327}, "sites": [["Lu", "2a", 0, 0, 0], ["Lu", "8q", 0.2073, 0.3706, 0.5], ["Re", "4i", 0, 0.2158, 0], ["C", "2b", 0.5, 0, 0], ["C", "4e", 0.25, 0.25, 0], ["C", "4g", 0.3289, 0, 0], ["C", "4j", 0, 0.1227, 0.5]], "relaxed_in": "r²SCAN", "starting_structure": "a calculated one from the Materials Project"}, "ground_state": {"method": "r²SCAN", "program": "dft", "energy_above_hull_meV_per_atom": 0, "magnetic_order": "none"}, "notes_on_the_results": {"notes": ["The plasma frequency is 3.73 eV along a, 3.15 along c and 1.21 along b, with a root mean square of 2.90. On their own k-mesh, these sums have 0.19 states per eV and atom at the Fermi level.", "The resistivity times λ is 18.6 × 10⁻¹⁶ Ω m² along a, 25.3 along c and 126 along b, with a harmonic mean of 29.6."]}, "run_times": {"this_property": ["r²SCAN single point with band energies, 8 runs (14 atoms, 240 k-points): from 13 s (bands at 80 k-points) to 31 s (bands at 651 k-points) on 16 vCPUs (AMD EPYC), summing to 3.0 min.", "BoltzTraP2, band interpolation and Boltzmann transport, 4 runs (14 atoms, 3 bands): from 3 s (80 irreducible k-points) to 10 s (1,302 irreducible k-points) on 4 vCPUs (AMD EPYC), summing to 20 s.", "Together these used 49 vCPU-minutes."]}}